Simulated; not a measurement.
{"formula": "ZrVZn4", "space_group": "F-43m", "property": "Bader charges", "method": {"name": "r²SCAN, with Bader's analysis of the density", "program": "our DFT code", "known_error": "In our tests on over 100 crystals, our DFT code's and VASP's mean charges of an element differed by 0.01 e in the median, and by about 0.3 e at most, in perchlorates, where our DFT code's match a calculation with all the electrons."}, "notes": ["A Bader charge is not an oxidation state: in a salt it's usually smaller, and in an alloy it also counts how the atoms share the space.", "Our own script averages the atoms' charges, and gives any maximum of the density on a bond between two like atoms of a non-metal or metalloid to those atoms.", "Electrons between the atoms, as in an electride, count as an atom's unless the density has a maximum there.", "The remaining notes are on the crystal's structure and ground state.", "r²SCAN can give a metal moments that are too large, or that the real one lacks, and can choose the wrong order."], "values": {"mean_charges_e": {"Zr": 1.34, "V": 0.64, "Zn": -0.49}, "mean_basin_volumes_Å3": {"Zr": 15.6, "V": 14.4, "Zn": 15.4}}, "structure": {"cell": {"a": 7.161}, "sites": [["Zr", "4a", 0, 0, 0], ["V", "4c", 0.25, 0.25, 0.25], ["Zn", "16e", 0.6249, 0.6249, 0.6249]], "relaxed_in": "r²SCAN", "starting_structure": "a calculated one from the Alexandria database"}, "ground_state": {"method": "r²SCAN", "program": "our DFT code", "energy_above_hull_meV_per_atom": 0, "magnetic_order": "ferromagnetic"}, "run_times": {"this_property": ["Our DFT code, r²SCAN single point with Bader charges (6 atoms, 1,024 k-points, spin-polarised): 30 s on 4 vCPUs (AMD EPYC)."]}}